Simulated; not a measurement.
{"formula": "Ba2CaRuO6", "space_group": "Fm-3m", "property": "relaxed structure and formation energy", "method": {"name": "r²SCAN", "program": "dft", "known_error": "On oxides and halides in our tests, it missed measured formation enthalpies by 0.07 eV per atom and volumes by 1% on average. Its competing phases and elements may have used one too. Put on one zero, their energies agreed within 0.13 meV per atom in nine of ten, but about one magnetic run in fifty ended in another state."}, "notes": ["A learned potential took the relaxation's first steps, and DFT finished it. No distortion of lower symmetry was looked for, except any that an order of spins or orbitals brings, so the crystal may be unstable against one.", "The hull is built from a list of measured and predicted phases of these elements, in the same method. Most of those were relaxed by a learned potential and then loosely by DFT, which in a few left the potential's cell as it was.", "In our tests the cohesive energies of 22 transition metals missed by 0.4 eV per atom on average, and a compound carries its elements' errors in proportion.", "The states at the Fermi level are averaged over about 0.1 eV.", "The formation energy is relative to bcc Ba, fcc Ca, hcp Ru and O₂ molecules.", "Our list of phases has no other structure of this formula, so none was compared.", "Without a U, r²SCAN can turn an insulating oxide or halide with moments into a metal.", "The calculation leaves out spin–orbit coupling, which is strong on Ru, and can change or remove the moments, and with them the order and any gap.", "r²SCAN can give a metal moments that are too large, or that the real one lacks, and can choose the wrong order."], "caution": "Some of these results are doubtful; see the notes after them.", "values": {"formation_energy_eV_per_atom": -2.433, "energy_above_hull_meV_per_atom": 0, "cohesive_energy_eV_per_atom": 5.38, "band_gap_eV": 0.0, "states_at_fermi_level_per_eV_per_atom": 0.6, "unenhanced_sommerfeld_coefficient_mJ_per_K2_per_mol_of_atoms": 1.42, "density_g_per_cm3": 5.85, "volume_Å3_per_atom": 14.52, "magnetic_order": "ferromagnetic", "kind_of_order_is_decided_in_this_method": true, "net_moment_μB_per_formula_unit": 2.0, "dimensions_of_bonding": 3, "is_polar": false, "nearest_neighbours_Å": {"Ru–O": 1.91, "Ca–O": 2.26, "Ba–O": 2.95}, "neighbours": {"Ba": "12 O at 2.95 Å [BaO₁₂ cuboctahedron]", "Ca": "6 O at 2.26 Å [CaO₆ octahedron]", "Ru": "6 O at 1.91 Å [RuO₆ octahedron]", "O": "1 Ru at 1.91 Å, 1 Ca at 2.26 Å and 4 Ba at 2.95 Å"}, "shortest_distances_of_other_pairs_Å": {"Ba–Ca": 3.61, "Ba–Ru": 3.61}, "lowest_mixture_of_other_formulas": [{"formula": "Ba3CaRu2O9", "space_group": "P6_3/mmc", "share_of_atoms": 0.75, "formation_energy_eV_per_atom": -2.377, "structure_is_from": "the Materials Project"}, {"formula": "BaO2", "space_group": "I4/mmm", "share_of_atoms": 0.15, "formation_energy_eV_per_atom": -2.087, "structure_is_from": "the Materials Project"}, {"formula": "CaO", "space_group": "Fm-3m", "share_of_atoms": 0.1, "formation_energy_eV_per_atom": -3.219, "structure_is_from": "the Materials Project"}], "energy_above_that_mixture_meV_per_atom": -15}, "structure": {"cell": {"a": 8.343}, "sites": [["Ba", "8c", 0.25, 0.25, 0.25], ["Ca", "4a", 0, 0, 0], ["Ru", "4b", 0.5, 0.5, 0.5], ["O", "24e", 0.2707, 0, 0]], "relaxed_in": "r²SCAN", "before_relaxation": {"source": "a calculated one from the Open Quantum Materials Database", "space_group": "Fm-3m", "cell": {"a": 8.363}, "sites": [["Ba", "8c", 0.25, 0.25, 0.25], ["Ca", "4a", 0, 0, 0], ["Ru", "4b", 0.5, 0.5, 0.5], ["O", "24e", 0.2686, 0, 0]]}}, "notes_on_the_results": {"notes": ["Through its 12 O, Ba shares faces with 6 Ba, 4 Ca and 4 Ru, and corners with 12 Ba. Through its 6 O, Ca shares faces with 8 Ba, and corners with 6 Ru. Through its 6 O, Ru shares faces with 8 Ba, and corners with 6 Ca.", "The relaxed crystal is itself among the listed phases, one from OQMD.", "The Ru ions lie on a symmetry axis and, by a rough count from the net moment, may have their d level partly filled. Uniform strains that split it led to no clearly lower state, but no run started from a Jahn–Teller distortion that alternates from ion to ion. So r²SCAN could have missed a gap that needs such a distortion, or an order of the orbitals or charges."]}, "run_times": {"relaxation_and_ground_state": ["The learned potential PET-MAD, first guess at the structure, which DFT may not use (10 atoms): 8 s on 4 vCPUs (Intel Xeon).", "r²SCAN single point, 12 runs: from 6 s (10 atoms, 6×6×6 k-mesh, light settings) to 23 s (20 atoms, 108 k-points, spin-polarised, light settings) on 4 vCPUs (AMD EPYC), summing to 2.4 min.", "r²SCAN single point, 3 runs (spin-polarised): from 10 s (20 atoms, 108 k-points, light settings) to 19 s (40 atoms, 64 k-points, light settings) on 16 vCPUs (AMD EPYC), summing to 46 s.", "r²SCAN relaxation, 2 runs (spin-polarised): 9 s (10 atoms, 7×7×7 k-mesh, 5 steps) and 16 s (20 atoms, 196 k-points, 4 steps) on 16 vCPUs.", "r²SCAN single point with band energies (10 atoms, 864 k-points, bands at 68 k-points, spin-polarised): 10 s on 16 vCPUs (AMD EPYC).", "r²SCAN single point with band energies, 2 runs (10 atoms, 864 k-points, spin-polarised): 20 s (bands at 11 k-points) and 24 s (bands at 12 k-points) on 4 vCPUs (AMD EPYC).", "Together these used 35 vCPU-minutes."]}}